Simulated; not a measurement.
{"formula": "Hf2Ag3Au", "space_group": "P4mm", "property": "electric field gradients and quadrupole couplings", "method": {"name": "r²SCAN", "program": "dft", "known_error": "These runs use the DFT code's usual PAW data, as the ground state did."}, "notes": ["The gradients are for atoms at rest. Vzz is the tensor's principal value of largest size. A coupling is the size of eQVzz/h, for the isotope's tabulated quadrupole moment Q (Stone, IAEA, INDC(NDS)-0833, 2021). A site's number counts its element's sites in the structure's order.", "Spin–orbit coupling is left out, which can move the gradients at and beside Hf and Au. In our tests it moved some heavy elements' by next to nothing, and Bi's in Bi₂Se₃ by over half.", "The gradients are those of the magnetic state, whose order, uneven filling of the orbitals or slight distortion can give a site a gradient or an asymmetry that the structure's symmetry forbids. Where it makes a site's atoms differ, the largest is given. An NQR line leaves out the hyperfine field of that order, which would split it."], "caution": "The crystal's structure or ground state is in some doubt; see the notes after the results.", "values": {"sites": {"Hf1": {"Vzz_1e21_V_per_m2": 6.88, "asymmetry": 0.0, "isotope": "177Hf", "quadrupole_coupling_size_MHz": 561, "highest_NQR_line_MHz": 120}, "Hf2": {"Vzz_1e21_V_per_m2": 5.35, "asymmetry": 0.0, "isotope": "177Hf", "quadrupole_coupling_size_MHz": 436, "highest_NQR_line_MHz": 93.5}, "Ag1": {"Vzz_1e21_V_per_m2": -1.34, "asymmetry": 0.0}, "Ag2": {"Vzz_1e21_V_per_m2": -0.08, "asymmetry": 0.0}, "Ag3": {"Vzz_1e21_V_per_m2": 1.62, "asymmetry": 0.0}, "Au": {"Vzz_1e21_V_per_m2": -6.8, "asymmetry": 0.0, "Vzz_axis": "along c (along its bonds to Ag and Hf)", "isotope": "197Au", "quadrupole_coupling_size_MHz": 89.9, "highest_NQR_line_MHz": 45.0}}}, "structure": {"cell": {"a": 3.523, "c": 8.887}, "sites": [["Hf", "1a", 0, 0, 0], ["Hf", "1b", 0.5, 0.5, 0.4936], ["Ag", "1a", 0, 0, 0.327], ["Ag", "1a", 0, 0, 0.6675], ["Ag", "1b", 0.5, 0.5, 0.8228], ["Au", "1b", 0.5, 0.5, 0.1626]], "relaxed_in": "r²SCAN", "starting_structure": "a calculated one from the Open Quantum Materials Database"}, "ground_state": {"method": "r²SCAN", "program": "dft", "energy_above_hull_meV_per_atom": 84, "magnetic_order": "antiferromagnetic", "kind_of_order_is_decided_in_this_method": false}, "notes_on_the_results": {"notes": ["The gradient at Au is less sure than the known error says. Those of linear gold(I) were 11 to 38% too small, and those of square-planar gold(III) up to 1.9 mm/s off, most of all where the measured one is near zero.", "At Hf1, Hf2, Ag1, Ag2 and Ag3, a coarser mesh of k-points may change the gradient by up to a quarter, or by 0.04 × 10²¹ V/m² where it is small.", "The remaining notes are on the crystal's structure and ground state.", "The magnetic order is undecided, since the lowest states are too close to rank with confidence. DFT often gives a metal weak moments that the real one lacks, so this one's may not be real."]}, "run_times": {"this_property": ["r²SCAN single point with electric field gradients (12 atoms, 900 k-points, spin-polarised): 1.9 min on 16 vCPUs (Intel Xeon).", "r²SCAN single point with electric field gradients on a coarser k-mesh as a check (12 atoms, 392 k-points, spin-polarised): 4.0 min on 4 vCPUs (Intel Xeon).", "Together these used 46 vCPU-minutes."]}}